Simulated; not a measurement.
{"formula": "CaH2", "space_group": "Pnma", "property": "point defect", "of": {"defect": "Ca vacancy"}, "method": {"name": "HSE06 supercell at one k-point, with the atoms held where r²SCAN left them after a search in PBEsol, and corrected for its size", "program": "VASP 6.6.1, with our DFT code for the band gap and the permittivities, and pydefect 0.10.1 for the correction"}, "notes": ["Charges from +2 to −2 were calculated, in a supercell of 72 atoms whose images lie 9.6 Å apart. There, at one mean-value k-point, away from Γ, VASP relaxed 38 defect structures with PBEsol, and then, with r²SCAN, the best at each charge that the defect held. A relaxation stops, often at its first step in the second functional, once it is predicted to gain under 4 meV more in the first or 8 meV in the second, and that gain is counted. One that runs out of steps may have up to 50 meV left. The size correction (after Kumagai and Oba) uses a static permittivity of 10.5 to 11.1 by axis.", "VASP then ran HSE06 on six of the defect's structures and on the perfect cell, with the atoms held. Those are the states that were stable in r²SCAN or might become so, and the hybrid hasn't tested any other charge. The valence-band top is the perfect cell's highest level, moved by r²SCAN's step from its k-point to the true top, and the gap of 4.1 eV is HSE06's by our DFT code.", "At a charge of 0 or above, the vacancy's holes can bond the anions around it in many ways. So further starting structures brought those anions together, or moved one towards the empty site. The most promising new structures, if any, were also relaxed in r²SCAN, and count where it finds them clearly lower. A still lower one isn't ruled out.", "Only the nearest neighbours are listed, so longer bonds may be left out.", "The remaining notes are on the crystal's structure and ground state.", "The gap in r²SCAN is typically 20 to 30% too narrow, by our tests."], "caution": "Some of these results are doubtful; see the notes after them.", "values": {"host_band_gap_eV": 4.05, "stable_charges": [2, 0, -2], "transition_levels": [{"charges": "+2/0", "above_valence_band_eV": 1.71, "below_conduction_band_eV": 2.34}, {"charges": "0/-2", "above_valence_band_eV": 2.4, "below_conduction_band_eV": 1.65}]}, "structure": {"cell": {"a": 5.888, "b": 3.555, "c": 6.759}, "sites": [["Ca", "4c", 0.2392, 0.25, 0.1111], ["H", "4c", 0.3557, 0.25, 0.4278], ["H", "4c", 0.4737, 0.25, 0.8238]], "relaxed_in": "r²SCAN", "starting_structure": "a measured one from the Crystallography Open Database"}, "ground_state": {"method": "r²SCAN", "program": "our DFT code", "energy_above_hull_meV_per_atom": 0, "magnetic_order": "none"}, "notes_on_the_results": {"notes": ["As the Fermi level rises through the gap, the defect's charge goes from +2 to 0, then −2. (+2/0) lies 1.71 eV above the valence-band top and 2.34 eV below the conduction-band bottom. It takes more than one electron at once (negative U), and there the charge +1 lies 0.80 eV higher. (0/−2) lies 2.40 eV above the valence-band top and 1.65 eV below the conduction-band bottom. It takes more than one electron at once (negative U), and there the charge −1 lies 0.80 eV higher.", "Counting from the valence-band top, the study from r²SCAN's energies, in the same gap, has (+2/0) at 1.64 eV; (0/−2) at 2.31 eV.", "At a charge of −2, its 9 nearest H (at first 2.24 to 2.61 Å away) move by 0.1 to 0.4 Å outwards. At a charge of 0, one H atom nearby moves 2.1 Å, and then has 1 H at 0.77 Å. At a charge of +2, one H atom nearby moves 3.4 Å, into the empty site, and then has 1 H at 0.83 Å, while one other H atom moves 2.1 Å, and 4 atoms have between them formed 2 H–H bonds of 0.77 to 0.83 Å.", "HSE06 often makes so wide a gap too narrow, by a few tenths of an eV or, in the widest, by over 2 eV, so levels may lie further from one edge or both than is given, and one just inside the true gap may be missed.", "The remaining notes are on the crystal's structure and ground state.", "Only estimates put some other structures of this formula higher, so one may still be lower. They rest partly on a stored DFT result in VASP's r²SCAN, shifted by a fit to the scale of our DFT code's r²SCAN, and partly on a structure that a learned potential relaxed, and DFT didn't."], "on_the_method": {"known_error": "This sort of defect wasn't checked systematically, but donors' levels deeper than 0.1 eV were 0.3 eV from measured ones on average, and anion vacancies' 0.5 eV."}}, "run_times": {"this_property": ["Our DFT code, r²SCAN single point (12 atoms, 60 k-points): 5 s on 4 vCPUs (AMD EPYC).", "Our DFT code, HSE06 single point with band energies (12 atoms, 54 k-points, bands at 5 k-points): 27 s on 16 vCPUs (AMD EPYC).", "Our DFT code, r²SCAN single point with band energies (12 atoms, 160 k-points, bands at 4 k-points): 8 s on 4 vCPUs (AMD EPYC).", "Our DFT code, r²SCAN DFPT Γ-point phonons, permittivity and Born charges with their ground state (12 atoms, 60 k-points, further k-points of its own for the field's response): 12 s on 16 vCPUs (AMD EPYC).", "pydefect, finite-size charge corrections, 48 runs: 2 to 7 s each on 4 vCPUs, summing to 2.5 min.", "Its runs, timed or not, include those on the perfect crystal, and the semilocal search for the defect's structures."]}}